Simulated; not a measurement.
{"formula": "Sc8AsSe4S3", "space_group": "R-3m", "property": "Bader charges", "method": {"name": "r²SCAN, with Bader's analysis of the density", "program": "our DFT code", "known_error": "In our tests on over 100 crystals, our DFT code's and VASP's mean charges of an element differed by 0.01 e in the median, and by about 0.3 e at most, in perchlorates, where our DFT code's match a calculation with all the electrons."}, "notes": ["A Bader charge is not an oxidation state: in a salt it's usually smaller, and in an alloy it also counts how the atoms share the space.", "Our own script averages the atoms' charges, and gives any maximum of the density on a bond between two like atoms of a non-metal or metalloid to those atoms.", "Electrons between the atoms, as in an electride, count as an atom's unless the density has a maximum there."], "values": {"mean_charges_e": {"Sc": 1.61, "As": -1.89, "Se": -1.46, "S": -1.72}, "mean_basin_volumes_Å3": {"Sc": 11.2, "As": 28.7, "Se": 29.1, "S": 25.2}}, "structure": {"cell": {"a": 7.574, "c": 18.739}, "sites": [["Sc", "6c", 0, 0, 0.2597], ["Sc", "18h", 0.1638, 0.8362, 0.5913], ["As", "3a", 0, 0, 0], ["Se", "3b", 0, 0, 0.5], ["Se", "9d", 0.5, 0, 0.5], ["S", "9e", 0.5, 0, 0]], "relaxed_in": "r²SCAN", "starting_structure": "a calculated one from the Alexandria database"}, "ground_state": {"method": "r²SCAN", "program": "our DFT code", "energy_above_hull_meV_per_atom": 36, "magnetic_order": "none"}, "run_times": {"this_property": ["Our DFT code, r²SCAN single point with Bader charges (16 atoms, 9×9×9 k-mesh): 21 s on 16 vCPUs (AMD EPYC)."]}}